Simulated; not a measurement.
{"formula": "C12H12CuN10O2", "space_group": "P2_1/c", "property": "orbital make-up of the electronic states", "method": {"name": "r²SCAN+rVV10, with Löwdin's projections of the states", "program": "our DFT code", "known_error": "In our tests on 61 crystals, our DFT code and VASP agreed within 0.05 eV on a centre and 1 point on a share nine times in ten, but another choice of orbitals often changes a share by 10 to 60% of itself, and typically moves a centre by 0.1 eV, or by 0.3 for an early metal's d and 0.7 for a metal's p."}, "notes": ["Our DFT code projects the states on free atoms' orbitals, made orthogonal by Löwdin's method, and our own script averages over energy, so counts and shares are approximate.", "A shell's centre is the mean energy of the middle 80% of its filled states, over all its element's atoms, and its marks are the means around their 10% and 90% points. Its count includes its share of the bonds, so a formally empty shell has one too.", "What a shell has below the lowest energy that is counted, as in the 2s bands of N, O and F, is left out, so its count can be short.", "Energies are from the valence-band top, and states are counted down to −12 eV. A shell may have gaps between its marks, so its centre is a mean and needn't be a level. Weight in a distant band can pull a mark far out, and the centre too.", "The shares of the highest filled and the lowest empty state are means over any states that are degenerate with them. Those within 0.3 eV can differ, since a flatter band nearby can outweigh that state.", "The rest of the states lies in shells that aren't named, such as most elements' outer s, or in no orbital, as between the atoms. Most metals' empty p shells aren't projected on, so their neighbours' counts and shares take in part of that weight.", "The remaining notes are on the crystal's structure and ground state.", "r²SCAN binds monovalent Cu in oxides too weakly against divalent Cu and the metal, by about 0.1 eV for each Cu atom in our test against measurement. So it makes Cu₂O unstable against CuO and Cu, though the real one is stable.", "Without a U, the gap in r²SCAN+rVV10 of a compound with moments on an open d shell can be several times too narrow.", "r²SCAN+rVV10 can choose the wrong magnetic order, or give one to a crystal that really has none."], "caution": "The crystal's structure or ground state is in some doubt; see the notes after the results.", "values": {"filled_shells": {"Cu 3d": {"electrons_per_atom": 9.3, "centre_eV": -2.18, "lower_mark_eV": -4.4, "upper_mark_eV": -0.4}, "C 2p": {"electrons_per_atom": 2.6, "centre_eV": -5.39, "lower_mark_eV": -9.8, "upper_mark_eV": -1.8}, "O 2p": {"electrons_per_atom": 5.1, "centre_eV": -4.05, "lower_mark_eV": -7.9, "upper_mark_eV": -1.5}, "N 2p": {"electrons_per_atom": 3.3, "centre_eV": -4.6, "lower_mark_eV": -9.8, "upper_mark_eV": -1.8}, "H 1s": {"electrons_per_atom": 0.6, "centre_eV": -6.43, "lower_mark_eV": -9.6, "upper_mark_eV": -3.8}}, "shares_within_0.3_eV_of_the_valence_band_top_percent": {"Cu 3d": 59, "O 2p": 23, "N 2p": 10, "C 2p": 1, "the rest": 6}, "shares_within_0.3_eV_of_the_conduction_band_bottom_percent": {"Cu 3d": 59, "N 2p": 25, "C 2p": 2, "H 1s": 1, "the rest": 12}, "shares_of_the_highest_filled_state_percent": {"Cu 3d": 61, "O 2p": 26, "N 2p": 7, "C 2p": 1, "the rest": 5}, "shares_of_the_lowest_empty_state_percent": {"Cu 3d": 59, "N 2p": 25, "C 2p": 3, "H 1s": 1, "the rest": 12}, "other_spins_edge_below_the_valence_band_top_eV": 0.29, "other_spins_edge_above_the_conduction_band_bottom_eV": 0.86, "top_and_bottom_have_opposite_spins": false}, "structure": {"cell": {"a": 7.846, "b": 12.56, "c": 7.289, "beta": 99.82}, "sites": [["Cu", "2a", 0, 0, 0], ["C", "4e", 0.0579, 0.2173, 0.9573], ["C", "4e", 0.2043, 0.1695, 0.8916], ["C", "4e", 0.3179, 0.0081, 0.8188], ["C", "4e", 0.3368, 0.2259, 0.8318], ["C", "4e", 0.4524, 0.0588, 0.7527], ["C", "4e", 0.4633, 0.1691, 0.7616], ["O", "4e", 0.1735, 0.0177, 0.3044], ["N", "4e", 0.0147, 0.1812, 0.4701], ["N", "4e", 0.0621, 0.6539, 0.4897], ["N", "4e", 0.1365, 0.6836, 0.9679], ["N", "4e", 0.1829, 0.7179, 0.4432], ["N", "4e", 0.197, 0.0621, 0.8882], ["H", "4e", 0.113, 0.0676, 0.3752], ["H", "4e", 0.1735, 0.5512, 0.8676], ["H", "4e", 0.3058, 0.5779, 0.3183], ["H", "4e", 0.337, 0.1879, 0.3382], ["H", "4e", 0.4314, 0.7106, 0.7869], ["H", "4e", 0.4504, 0.5122, 0.8002]], "relaxed_in": "r²SCAN+rVV10", "starting_structure": "a measured one from the Crystallography Open Database"}, "ground_state": {"method": "r²SCAN+rVV10", "program": "our DFT code", "energy_above_hull_meV_per_atom": 246, "magnetic_order": "ferromagnetic", "kind_of_order_is_decided_in_this_method": false}, "notes_on_the_results": {"notes": ["The remaining notes are on the crystal's structure and ground state.", "The magnetic order is undecided, since the lowest states are too close to rank with confidence. The spins lie 7.3 Å or more apart and hardly couple, so they would be paramagnetic at all but the lowest temperatures."]}, "run_times": {"this_property": ["Our DFT code, r²SCAN+rVV10 single point with density of states (74 atoms, 48 k-points, 280-point k-mesh for the density of states, spin-polarised): 8.2 min on 16 vCPUs (Intel Xeon)."]}}